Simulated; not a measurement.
{"formula": "CaGe4O9", "space_group": "C2", "property": "lattice thermal conductivity", "of": {"temperature_K": 300}, "method": {"name": "the phonons' Boltzmann equation with three-phonon, four-phonon and isotope scattering, and wave-like tunnelling between branches, on forces from r²SCAN", "program": "The DFT code, phono3py 4.13 and FourPhonon 1.3, with our own scripts for the force constants", "known_error": "In our test of r²SCAN near 300 K on 44 crystals that are bonded in three dimensions, it lay typically 13% above single crystals' measured values and 50% above polycrystals', and one in ten was off by a factor of 2."}, "notes": ["The crystal is taken as perfectly ordered, and any mixing of its elements on one kind of site, as in a solid solution, would usually lower the conductivity, and greatly if their masses differ widely.", "The conductivity is a mean over directions, for the perfect lattice as it is at 0 K, whether or not that survives to this temperature.", "The force constants were fitted to the forces in 142 randomly displaced supercells, with Born charges found by perturbation theory with r²SCAN.", "The strongest bonds set the cubic forces' share, which says little of a loosely held atom.", "The carriers' medians are weighted by the heat that each mode carries, and that of the free path needn't be the product of the other two. These medians follow whichever modes still carry the heat, so more scattering can raise them.", "The carriers' speed along a direction is only its part that way, and the figures that name no direction are of the mean.", "Branches are counted from the lowest at each wavevector.", "The phonons' mesh has 630 wavevectors, and a listed mode's share of the heat is that of all its equivalent wavevectors together. The modes nearest Γ also stand for the longer waves that the mesh misses, so their shares, and those of the lowest frequencies, depend on the mesh.", "Tunnelling between branches is in the conductivity, and is left out of the shares of the heat and of the medians.", "The grains' walls are taken to scatter every phonon. The values by axis within one grain have the bulk crystal's tunnelling.", "An element's sites are numbered in the order in which the structure lists them.", "Wavevectors q are in the reciprocal axes of the conventional cell. After ≡ comes the shortest equivalent one.", "The remaining notes are on the crystal's structure and ground state.", "The gap in r²SCAN is typically 20 to 30% too narrow, by our tests."], "values": {"conductivity_W_per_m_K": 4.7, "conductivity_by_axis_W_per_m_K": {"a": 4.2, "b": 3.1, "c": 7.7}, "principal_conductivities_W_per_m_K": [3.1, 3.4, 7.7], "isotopically_pure_conductivity_W_per_m_K": 4.8, "conductivity_in_100_nm_grains_W_per_m_K": 3.5, "conductivity_by_axis_within_one_100_nm_grain_W_per_m_K": {"a": 3.1, "b": 2.2, "c": 5.7}, "frequency_below_which_heat_is_carried_in_100_nm_grains_cm-1": {"50%": 88, "90%": 309}, "percent_of_heat_by_the_lowest_three_branches_in_100_nm_grains": 61, "lattice_thermal_diffusivity_mm2_per_s": 1.9, "isochoric_heat_capacity_MJ_per_m3_K": 2.44, "heat_carriers": {"median_free_path_nm": 24, "median_speed_km_per_s": 3.2, "median_lifetime_ps": 7.4, "percent_of_heat_capacity_that_carries_half_the_heat": 0.77}, "heat_carriers_along_the_best_direction": {"median_speed_km_per_s": 2.7, "median_lifetime_ps": 6.4, "percent_of_heat_capacity_that_carries_half_the_heat": 0.64}, "heat_carriers_along_the_worst_direction": {"median_speed_km_per_s": 2.5, "median_lifetime_ps": 9.2, "percent_of_heat_capacity_that_carries_half_the_heat": 0.25}, "frequency_below_which_heat_is_carried_cm-1": {"50%": 72, "90%": 287}, "percent_of_heat_by_frequency_cm-1": {"0 to 50": 27, "50 to 100": 42, "100 to 150": 10, "150 to 200": 5, "200 to 250": 3, "250 to 300": 5, "300 to 350": 4, "over 350": 5}, "percent_of_heat_by_branch": {"1": 20, "2": 27, "3": 25, "4": 3, "5": 2, "6": 2, "7 to 42": 22}, "modes_that_carry_the_most_heat": [{"branch": 3, "at": "q = (1/7, 0, −1/9)", "equivalent_wavevectors": 2, "frequency_cm-1": 63, "speed_km_per_s": 7.0, "lifetime_ps": 26, "percent_of_heat": 4.7}, {"branch": 3, "at": "q = (0, 1/5, 1/9)", "equivalent_wavevectors": 4, "frequency_cm-1": 74, "speed_km_per_s": 6.6, "lifetime_ps": 13, "percent_of_heat": 3.2}, {"branch": 3, "at": "q = (0, 0, 1/9)", "equivalent_wavevectors": 2, "frequency_cm-1": 64, "speed_km_per_s": 7.0, "lifetime_ps": 16, "percent_of_heat": 2.8}, {"branch": 3, "at": "q = (1/7, 1/5, −1/9)", "equivalent_wavevectors": 4, "frequency_cm-1": 73, "speed_km_per_s": 6.6, "lifetime_ps": 11, "percent_of_heat": 2.8}, {"branch": 2, "at": "q = (0, 1/5, 0)", "equivalent_wavevectors": 2, "frequency_cm-1": 23, "speed_km_per_s": 3.8, "lifetime_ps": 72, "percent_of_heat": 2.7}, {"branch": 1, "at": "q = (0, 0, 1/9)", "equivalent_wavevectors": 2, "frequency_cm-1": 31, "speed_km_per_s": 3.9, "lifetime_ps": 36, "percent_of_heat": 2.0}, {"branch": 2, "at": "q = (1/7, 0, 0)", "equivalent_wavevectors": 2, "frequency_cm-1": 26, "speed_km_per_s": 3.5, "lifetime_ps": 48, "percent_of_heat": 1.9}, {"branch": 3, "at": "q = (0, 1/5, 0)", "equivalent_wavevectors": 2, "frequency_cm-1": 39, "speed_km_per_s": 6.4, "lifetime_ps": 16, "percent_of_heat": 1.7}], "heat_capacity_weighted_anharmonic_linewidth_percent_of_frequency": 1.9, "cubic_forces_at_classical_thermal_displacements_percent_of_harmonic": 14, "four_phonon_percent_of_heat_carrying_phonons_scattering": 5, "tunnelling_percent_of_conductivity": 9}, "structure": {"cell": {"a": 7.208, "b": 11.119, "c": 4.715, "beta": 116.13}, "sites": [["Ca", "2a", 0, 0, 0], ["Ge", "2a", 0, 0.6865, 0], ["Ge", "2b", 0, 0.5105, 0.5], ["Ge", "4c", 0.2249, 0.286, 0.3173], ["O", "2a", 0, 0.2295, 0], ["O", "4c", 0.1051, 0.8168, 0.8467], ["O", "4c", 0.1441, 0.5718, 0.8755], ["O", "4c", 0.2017, 0.4211, 0.4918], ["O", "4c", 0.2218, 0.6731, 0.4023]], "relaxed_in": "r²SCAN", "starting_structure": "a calculated one from the Open Quantum Materials Database"}, "ground_state": {"method": "r²SCAN", "program": "dft", "energy_above_hull_meV_per_atom": 27, "magnetic_order": "none"}, "notes_on_the_results": {"notes": ["The direction of the lowest principal value lies along b.", "The conductivity would be 6% higher without four-phonon scattering, and unchanged in the relaxation-time approximation.", "Our own correction for the longest sound waves, which phono3py's mesh samples poorly, gives 15% of the conductivity.", "Tunnelling isn't calculated again for the mean values without four-phonon scattering, with one isotope of each element and in grains, but is held at 0.41 W/(m K).", "By the fitted force constants, the lowest optical mode at Γ is 102 cm⁻¹, with 63% of its kinetic energy on Ca, 23% on Ge (16% on Ge2) and 14% on O; and the lowest mode of the waves that double the cell, at the zone-boundary point q = (1, 0, 0) ≡ (0, 1, 0), is 55 cm⁻¹, with 67% of its kinetic energy on Ge (32% on Ge3 and 19% on Ge1) and 26% on O.", "A separate calculation of its harmonic spectrum, by frozen waves, found no imaginary mode at its own wavevectors."]}, "run_times": {"this_property": ["Drawing of randomly displaced supercells: 3 s on 4 vCPUs (AMD EPYC).", "r²SCAN single point, 98 runs: from 9 s (42 atoms, 4 k-points) to 29 s (70 atoms, 4 k-points) on 4 vCPUs (AMD EPYC), summing to 30 min.", "r²SCAN single point, 48 runs: from 7 s (56 atoms, 2×2×2 k-mesh) to 16 s (70 atoms, 6 k-points) on 16 vCPUs (AMD EPYC), summing to 8.8 min.", "r²SCAN DFPT permittivity and Born charges with their ground state (14 atoms, 60 k-points, further k-points of its own for the field's response): 13 s on 16 vCPUs (AMD EPYC).", "phono3py and FourPhonon, phonon Boltzmann transport with three-phonon scattering and randomly sampled four-phonon processes, after a fit of force constants to given forces (14 atoms, 630 three-phonon q-points): 17 min on 16 vCPUs (AMD EPYC).", "Together these used 9.0 vCPU-hours."]}}